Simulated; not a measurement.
{"fragment": "AlH3", "formula": "AlH3", "face": "Ru(0001)", "about": "Part of a network of reactions for the thermal atomic layer deposition of Ru on itself. The slab was cut from the crystal at rev-vdW-DF2's lattice (a = 2.711, c = 4.276 Å), and is 6.4 Å thick, with its lowest 50% of atoms held. In rev-vdW-DF2's tests of this slab with Cl, CO and an adatom, a finer k-mesh than the energies' moved an energy of adsorption by up to 0.01 eV (0.5%), a wider cell (where the site was the same) by 0.01 eV (0.6%), and more held layers by 0.07 eV (3.3%), where the percentages are of those energies' mean size.", "method": "Plane-wave PAW DFT. rev-vdW-DF2 made the structures and vibrations, from starts that learned potentials proposed, and r²SCAN+rVV10, optB88-vdW and RPBE are single points on those structures. optB88-vdW is close kin to rev-vdW-DF2, so their agreement shows little, and RPBE has no dispersion, so it binds large fragments too weakly. A star marks what is adsorbed. Each fragment is alone in its cell on a clean face, where a film that grows is crowded and rough. Energies are electronic, with no zero-point energy unless they say so. The slab is Ru64, with its lowest 32 atoms held, in a cell of 1.02 nm² by 22.5 Å, with a dipole correction. Its k-mesh is 2×2 shifted for structures and 3×3 shifted for energies, which are extrapolated from a Gaussian smearing of 0.2 eV. Each energy had a search for lower electronic states. rev-vdW-DF2's also tested for a magnet, and the other methods have spin only where it found one. Free molecules and solids were relaxed in rev-vdW-DF2 too, in cells and meshes of their own, and each method has one cutoff for them and the slab. Atoms count as bonded within 1.22 times the sum of their covalent radii plus 0.1 Å, and hollows of different stacking aren't told apart. Wavenumbers are with the slab held still, so by the reduced mass the stretch of a bond to one of its atoms is too low, by up to about half where that atom is much the lighter.", "search": "The learned potential PET-MAD relaxed 32 starts, which were made by docking it at random sites. It then tried 16 changes to the lowest. Another learned potential relaxed 96 more starts. DFT relaxed 2 of the proposed structures.", "known_errors": ["Against 9 binding energies of H, O and small molecules on Ru, Rh and Ir, derived from measurements, the mean absolute error was 0.33 eV (29% of the mean size) in rev-vdW-DF2, 0.49 (43%) in r²SCAN+rVV10, 0.33 (29%) in optB88-vdW and 0.29 (25%) in RPBE. In rev-vdW-DF2, all of them were too strong. RPBE's error is mostly that of NH₃ and two alkanes, which it binds too weakly or not at all. In rev-vdW-DF2, 7 differences between them of over 0.2 eV (0.61 on average) were 25% off, and 100% had the right sign. So rev-vdW-DF2 missed our pass mark (0.2 eV and 25%, with differences under 50% off and 85% right in sign). Trends between faces are barely tested. No measured case had a halogen, a precursor or a large ligand, or was on Mo or a compound.", "In all 26 whole reactions that were checked against tabulated enthalpies (of metal halides, carbonyls and RuO₄), all four methods put the way from the gaseous precursor to the film too far uphill, by a mean 1.6 to 1.9 eV a molecule (47% to 57% of the mean size). Their spread doesn't show this error, and how it's shared among the steps is unknown.", "A random 75 early fragments were searched again, about three times as hard and from another seed. In rev-vdW-DF2 that found a state over 0.1 eV lower (3% of a mean formation energy) in 6 of them, by at most 0.8 eV. The larger ones among them had had about 50 to 65 starts on PET-MAD, where later ones have 112."], "first_starts_that_became_something_else_on_PET-MAD": {"AlH2* + H*": 9, "AlH* + 2 H*": 8, "Al* + 3 H*": 4}, "adsorption_energy_eV": {"reaction": "AlH3(g) → AlH3*", "rev-vdW-DF2": -3.7, "r²SCAN+rVV10": -4.17, "optB88-vdW": -3.53, "RPBE": -3.09, "range": "1.08 eV, 30% of their mean size (0.64 eV without RPBE)", "signs": "agree"}, "formation_energy_eV": {"reaction": "Al(solid) + 1.5 H2(g) → AlH3*", "rev-vdW-DF2": -2.32, "r²SCAN+rVV10": -2.62, "optB88-vdW": -2.32, "RPBE": -1.79, "range": "0.83 eV, 37% of their mean size (0.30 eV without RPBE)", "signs": "agree"}, "desorption": {"about": "Whole, by detailed balance with an ideal gas, assuming that every collision sticks with no barrier, on 15 sites a nm². It may react sooner. The adsorbate's atoms vibrate harmonically on a rigid slab, with imaginary modes and those under 50 cm⁻¹ raised to that, which understates the entropy of what is loosely bound.", "°C": [200, 300, 400], "rev-vdW-DF2_zero_point_change_on_adsorbing_eV": 0.07, "free_energy_of_adsorption_at_10_Pa_eV": {"rev-vdW-DF2": [-2.49, -2.25, -2.01], "r²SCAN+rVV10": [-2.96, -2.72, -2.48], "optB88-vdW": [-2.32, -2.08, -1.84], "RPBE": [-1.87, -1.64, -1.4]}, "log10_rate_constant_per_s": {"rev-vdW-DF2": [-22.3, -15.6, -11.0], "r²SCAN+rVV10": [-27.3, -19.8, -14.5], "optB88-vdW": [-20.5, -14.2, -9.7], "RPBE": [-15.8, -10.3, -6.4], "range": [11.5, 9.5, 8.1], "range_without_RPBE": [6.8, 5.6, 4.8]}}, "in_rev-vdW-DF2": {"bonded": "Al to 3 Ru; H to 1 Ru (×2)", "bonds_to_the_slab_Å": {"Al1–Ru(s)": [2.55, 2.55, 2.57], "H2–Ru(s)": [1.69], "H4–Ru(s)": [1.69]}, "own_bonds_Å": {"Al1–H2": 1.91, "Al1–H3": 1.58, "Al1–H4": 1.92}, "bader_charge_e": 0.53, "bader_charges_e": {"Al1": 2.0, "H2": -0.39, "H3": -0.68, "H4": -0.39}, "work_function_eV": {"clean": 5.3, "with_it": 5.31}, "d_band_centre_of_the_bonded_atoms_when_clean_eV": -1.46, "largest_move_of_a_slab_atom_Å": 0.08, "wavenumbers_cm-1": "141 162 307 360 364 420 485 773 789 1691 1695 1895", "poses_and_their_eV_above_it_on_the_structures_mesh": [["Al to 3 Ru; H to 1 Ru (×2)", 0.0], ["Al to 3 Ru; H to 1 Ru (×2)", 0.03]], "structure_Å": "Al1 0.00 0.00 2.01; H2 0.15 1.89 1.71; H3 -0.16 -0.09 3.58; H4 1.71 -0.81 1.71; Ru(s) 1.41 -0.80 0.05; Ru(s) 0.01 1.63 0.05; Ru(s) -1.41 -0.81 0.02"}, "run_times": ["a search for a fragment's poses with the learned potential PET-MAD (68 atoms): 165 s on 16 vCPUs (Intel Xeon).", "relaxations with a learned potential, and not DFT (68 atoms): 12 s on one shared H100.", "rev-vdW-DF2 relaxation of a slab, 3 runs (64 to 68 atoms): 29 to 192 s each on 16 vCPUs (AMD EPYC, Intel Xeon).", "rev-vdW-DF2 single point on a slab, with a search for lower electronic states, 3 runs (64 to 68 atoms): 16 to 310 s each on 16 vCPUs (AMD EPYC).", "r²SCAN+rVV10 single point on a slab, with a search for lower electronic states, 2 runs (64 to 68 atoms): 130 to 186 s each on 16 vCPUs (AMD EPYC, Intel Xeon).", "optB88-vdW single point on a slab, with a search for lower electronic states, 2 runs (64 to 68 atoms): 32 to 80 s each on 16 vCPUs (AMD EPYC).", "RPBE single point on a slab, with a search for lower electronic states, 2 runs (64 to 68 atoms): 24 to 31 s each on 16 vCPUs (AMD EPYC).", "rev-vdW-DF2 force constants of an adsorbate by finite differences in the DFT code (68 atoms): 494 s on 16 vCPUs (Intel Xeon)."]}